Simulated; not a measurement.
{"formula": "Co3Be2Ge", "space_group": "P-3m1", "property": "relaxed structure and formation energy", "method": {"name": "r²SCAN", "program": "dft", "known_error": "On alloys and other crystals with few anions or none in our tests, it missed measured formation enthalpies by 0.05 eV per atom and volumes by 1.5% on average. Its competing phases and elements may have used any of our builds. Put on one zero, their energies agreed within 0.13 meV per atom in nine of ten, but about one magnetic run in fifty ended in another state."}, "notes": ["A learned potential took the relaxation's first steps, and DFT finished it. No distortion of lower symmetry was looked for, except any that an order of spins or orbitals brings, so the crystal may be unstable against one.", "The hull is built from a list of measured and predicted phases of these elements, in the same method. Most of those were relaxed by a learned potential and then loosely by DFT, which in a few left the potential's cell as it was.", "In our tests the cohesive energies of 22 transition metals missed by 0.4 eV per atom on average, and a compound carries its elements' errors in proportion.", "The states at the Fermi level are averaged over about 0.1 eV.", "A label such as Co1 counts that element's sites, in the structure's order.", "The formation energy is relative to ferromagnetic fcc Co (lower in r²SCAN than its usual form), hcp Be and diamond Ge.", "Our list of phases has no other structure of this formula, so none was compared.", "r²SCAN puts the magnetic metals Cr, Fe and Co too low in energy beside many of their compounds, so one that has been made can seem unstable, most of all where that element is among its competing phases. In our tests, the formation energies of CoSb, Co₂P, Zr₂Co, HfCo₂, FeGe, FeSi and Cr₃Si lay about 0.1 to 0.2 eV per atom above measured ones, but those of Pt's alloys with Cr or Fe (CrPt₃, FePt, FePt₃ and Fe₃Pt) lay about as far below."], "values": {"formation_energy_eV_per_atom": -0.208, "energy_above_hull_meV_per_atom": 0, "cohesive_energy_eV_per_atom": 4.48, "band_gap_eV": 0.0, "states_at_fermi_level_per_eV_per_atom": 0.25, "unenhanced_sommerfeld_coefficient_mJ_per_K2_per_mol_of_atoms": 0.6, "density_g_per_cm3": 7.74, "volume_Å3_per_atom": 9.57, "magnetic_order": "none", "dimensions_of_bonding": 3, "is_polar": false, "nearest_neighbours_Å": {"Co–Be": 2.21, "Co–Ge": 2.32}, "neighbours": {"Co1": "6 Be at 2.28 Å, 2 Ge at 2.33 Å and 6 Co at 2.66 Å", "Co2": "5 Be (1 at 2.21, 3 at 2.33 and 1 at 2.45 Å), 3 Ge at 2.32 Å and 6 Co (3 at 2.66 and 3 at 2.71 Å)", "Be": "8 Co at 2.21 to 2.45 Å, 3 Be at 2.58 Å and 3 Ge at 2.73 Å", "Ge": "8 Co (6 at 2.32 and 2 at 2.33 Å) and 6 Be at 2.73 Å"}, "shortest_distances_of_other_pairs_Å": {"Ge–Ge": 3.77}, "lowest_mixture_of_other_formulas": [{"formula": "Co4Be3Ge", "space_group": "P4/mmm", "share_of_atoms": 0.667, "formation_energy_eV_per_atom": -0.204, "structure_is_from": "Alexandria"}, {"formula": "Co2BeGe", "space_group": "Fm-3m", "share_of_atoms": 0.333, "formation_energy_eV_per_atom": -0.184, "structure_is_from": "the Materials Project"}], "energy_above_that_mixture_meV_per_atom": -11}, "structure": {"cell": {"a": 3.773, "c": 4.656}, "sites": [["Co", "1a", 0, 0, 0], ["Co", "2d", "1/3", "2/3", 0.3265], ["Be", "2d", "1/3", "2/3", 0.852], ["Ge", "1b", 0, 0, 0.5]], "relaxed_in": "r²SCAN", "before_relaxation": {"source": "a guess, made by putting other elements into another crystal's structure, and relaxing or resizing it with learned potentials", "space_group": "P-3m1", "cell": {"a": 3.77, "c": 4.653}, "sites": [["Co", "1a", 0, 0, 0], ["Co", "2d", "1/3", "2/3", 0.3271], ["Be", "2d", "1/3", "2/3", 0.8527], ["Ge", "1b", 0, 0, 0.5]]}}, "notes_on_the_results": {"notes": ["The relaxed crystal is itself among the listed phases, one built by analogy with a form of Co₃Be₂P.", "No lower state came from starting with parallel or opposed spins."]}, "run_times": {"relaxation_and_ground_state": ["The learned potential PET-OMat, first guess at the structure, which DFT may not use (6 atoms): 12 s on 4 vCPUs (AMD EPYC).", "r²SCAN single point, 10 runs: from 7 s (6 atoms, 800 k-points, light settings) to 17 s (12 atoms, 400 k-points, spin-polarised, light settings) on 4 vCPUs (Intel Xeon), summing to 1.9 min.", "r²SCAN single point (12 atoms, 432 k-points, spin-polarised, light settings): 12 s on 16 vCPUs (Intel Xeon).", "r²SCAN relaxation (6 atoms, 800 k-points, 6 steps): 14 s on 4 vCPUs (Intel Xeon).", "r²SCAN single point with band energies (6 atoms, 972 k-points, bands at 394 k-points): 20 s on 4 vCPUs (Intel Xeon).", "Together these used 14 vCPU-minutes."]}}